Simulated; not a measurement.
{"formula": "Nb6GaSn", "space_group": "Pm-3", "property": "magnetic ground state among collinear orders", "method": {"name": "r²SCAN", "program": "dft", "known_error": "On metals with no moment on V to Ni or in an f shell in our tests, it told rightly whether a magnet has a net moment or is an antiferromagnet in 4 of 7, gave moments to 7 of 18 that have no magnetic order, and made weak magnets' moments several times too large. Its competing phases and elements may have used any of our builds. Put on one zero, their energies agreed within 0.13 meV per atom in nine of ten, but about one magnetic run in fifty ended in another state."}, "notes": ["The moments are spins alone, and a site's is that within a sphere whose radius is about 0.4 of its atom's shortest bond.", "The values with spin–orbit coupling rest on a further run, with no atom moved and the spins started along c. All the others leave it out.", "The polarisation is averaged over about 0.1 eV."], "caution": "Some of these results are doubtful; see the notes after them.", "values": {"magnetic_order": "ferromagnetic", "kind_of_order_is_decided_in_this_method": false, "net_moment_μB_per_formula_unit": 1.69, "magnetisation_T": 0.14, "site_moments_μB": {"Nb": 0.15}, "spin_polarisation_at_fermi_level_percent": 0, "with_spin_orbit": {"sizes_of_spin_moments_μB": {"Nb": 0.15}, "net_spin_moment_μB_per_formula_unit": 1.73}, "without_it_on_the_same_k_points": {"sizes_of_spin_moments_μB": {"Nb": 0.15}, "net_spin_moment_μB_per_formula_unit": 1.76}, "list_of_orders": [{"order": "parallel spins", "energy_meV_per_magnetic_atom": 0}, {"order": "no moments", "energy_meV_per_magnetic_atom": 4.1}]}, "structure": {"cell": {"a": 5.236}, "sites": [["Nb", "6f", 0.243, 0, 0.5], ["Ga", "1a", 0, 0, 0], ["Sn", "1b", 0.5, 0.5, 0.5]], "relaxed_in": "r²SCAN", "starting_structure": "a calculated one from the Materials Project"}, "ground_state": {"method": "r²SCAN", "program": "dft", "energy_above_hull_meV_per_atom": 38}, "notes_on_the_results": {"notes": ["By their coarse meshes of k-points, the list's energies can be several meV off.", "The magnetic order is undecided, since the lowest states are too close to rank with confidence. One of them has no moments, and the values are for another. DFT often gives a metal weak moments that the real one lacks, so this one's may not be real.", "This is the lowest state found from ten collinear starts. The list's distances and energies, per Nb, are from rougher runs with fewer k-points, on the structure relaxed from parallel spins. With the full k-points, and relaxed only where that promised a gain, the best other state lies 3.5 meV per Nb higher."]}}